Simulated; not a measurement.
{"material": "ZnO with Li on 4.17% of the cation sites and Y on 4.17% of the cation sites, stress-free", "series": ["ZnO with 2 Li on cation sites and 2 X on cation sites, in a cell of 48 formula units, stress-free: the element X changes", "ZnO with n Li on cation sites and n Y on cation sites, in a cell of 48 formula units, stress-free: the number n changes"], "method": "Plane-wave PAW DFT in our DFT code, with static nuclei, in a neutral periodic cell of 48 formula units, Zn44Li2Y2O48. Structures were searched with the learned potential PET-MAD, which also proposed the steps, and relaxed on r²SCAN+rVV10's forces at the k-point (¼, ¼, ¼). Values in r²SCAN, PBEsol and LDA are each relaxed again in that functional, on its own lattice, and HSE06's are single points on the r²SCAN+rVV10 structures. Energies, gaps and charges are taken on four k-points that include Γ, after a search for lower electronic states, which also tries spin in the main method, and in the others if the gap is narrow. A gap is between the last filled and the first empty level there, a defect's included. The smooth cutoff is centred at 570 eV, or 510 eV in HSE06. The cell's size and c/a are free, and it keeps its hexagonal shape. The cations are in one fixed quasi-random arrangement. Coordinations are Hoppe's effective ones, with their weighted bond lengths. The dopants' and vacancies' sites aren't searched again in the reversed state, so it can differ in energy. Uniform reversal is a climbing elastic band on which the columns of atoms along c are held in step. The atoms are otherwise free. A barrier is its top over the starting state. That top wasn't tested for a second unstable direction, so a lower way may lie beside it. The polarisation is half the charge that a reversal moves along c, by Berry phases. Those phases, and the images' and the reversed state's energies, are at (¼, ¼, ¼). The steepest slope is the field along c at which the band's own path would run downhill throughout. Nothing is relaxed in a field, so it only estimates the intrinsic coercive field. Real films switch by nuclei and moving walls, at lower fields. The free path holds no atoms, and its barrier depends on the cell's size. It was searched with PET-MAD, on which its way between the saddles rests. The other methods have only the saddle that is highest in the main one.", "known_errors": ["The checks against measurements give mean differences, for r²SCAN+rVV10 unless another method is named. Our marks were set beforehand. A value's is in brackets, and changes between compositions or stresses have to be within 50% of their size, with 80% going the right way.", "The polarisation, against the remanent one of AlScN, AlBN, AlYN, AlGdN, GaScN and ZnMgO films: 7% off on 15 values (mark 10%); the changes are 37% off; 6 of 6 go the right way. This met our marks.", "The steepest slope of a uniform reversal's energy against its polarisation, in stress-free cells, against alloy films' coercive fields: 4.0 times as large on 9 values (mark 50%). This missed our marks. In clamped AlScN it's 6 times. Films switch by nuclei and moving walls.", "That slope's relative changes, against those of coercive fields: the changes are 39% off; 12 of 14 go the right way. This met our marks.", "Barriers have no measured values. Other dopants weren't checked, nor the effects of vacancies.", "VASP's r²SCAN+rVV10 differs by 1% on 6 barriers (of 228 meV per formula unit on average).", "In undoped crystals, on 24 barriers (of 409 meV per formula unit on average), the differences from the RPA are 3% for r²SCAN+rVV10, 4% for r²SCAN, 8% for PBEsol, 4% for LDA and 2% for HSE06.", "The free path is searched twice, the second time harder, and the lower sound one is kept. ", "Our DFT code warns that the Berry phases' mesh is coarse, but 2×2×4 k-points changed 7 polarisations by 0.2% at most.", "Another quasi-random arrangement of the dopants changed 12 uniform barriers by 4% on average, and 19 meV per formula unit at most."], "starting_state": {"r²SCAN+rVV10": {"a_A": 3.248, "c_A": 5.183, "c_over_a": 1.596, "mean_u": 0.3827, "least_and_most_buckling_of_a_column_A": [0.48, 0.63], "volume_per_cation_site_A3": 23.68, "by_element": {"Zn": {"coordination": 4.0, "bond_A": 1.967, "bader_charge_e": 1.28}, "Li": {"coordination": 4.0, "bond_A": 1.977, "bader_charge_e": 0.89}, "Y": {"coordination": 4.0, "bond_A": 2.135, "bader_charge_e": 2.15}, "O": {"coordination": 4.0, "bond_A": 1.974, "bader_charge_e": -1.3}}}, "gap_eV": {"r²SCAN+rVV10": 1.36, "HSE06": 2.68}}, "uniform_reversal": {"by the layered hexagonal structure": {"motion": "Each buckled layer flattens, and buckles the other way.", "barrier_meV_per_formula_unit": {"r²SCAN+rVV10": 86.9, "r²SCAN": 96.8, "PBEsol": 98.3, "LDA": 99.8, "HSE06": 106.5}, "polarisation_uC_per_cm2": {"r²SCAN+rVV10": 81.5, "r²SCAN": 81.1, "PBEsol": 82.1, "LDA": 84.5}, "steepest_slope_as_a_field_there_and_back_MV_per_cm": {"r²SCAN+rVV10": [14.2, 14.5], "r²SCAN": [15.3, 15.6], "PBEsol": [15.4, 15.6], "LDA": [16.0, 16.2]}, "reversed_state's_energy_meV_per_formula_unit": {"r²SCAN+rVV10": -0.5, "r²SCAN": -0.3, "PBEsol": -0.1, "LDA": -0.4}, "r²SCAN+rVV10": {"anions'_mean_travel_against_the_cations_A": 1.208, "effective_charge_of_an_anion_over_that_travel_e": -2.0, "images": {"charge_switched_uC_per_cm2": [0.0, 6.5, 14.4, 24.1, 37.1, 54.8, 83.0, 104.9, 124.8, 138.5, 148.6, 156.5, 163.0], "energy_meV_per_formula_unit": [0.0, 5.2, 19.6, 39.8, 61.7, 79.7, 87.2, 82.6, 64.7, 41.5, 20.3, 5.0, -0.5], "largest_force_left_eV_per_A": 0.03}}, "top": {"r²SCAN+rVV10": {"a_A": 3.43, "c_A": 4.472, "c_over_a": 1.304, "mean_u": 0.501, "least_and_most_buckling_of_a_column_A": [-0.01, 0.01], "volume_per_cation_site_A3": 22.78, "by_element": {"Zn": {"coordination": 4.3, "bond_A": 2.022, "bader_charge_e": 1.3}, "Li": {"coordination": 4.1, "bond_A": 2.046, "bader_charge_e": 0.9}, "Y": {"coordination": 4.8, "bond_A": 2.169, "bader_charge_e": 2.15}, "O": {"coordination": 4.4, "bond_A": 2.029, "bader_charge_e": -1.32}}}, "gap_eV": {"r²SCAN+rVV10": 1.44, "HSE06": 2.7}}}}, "lowest_free_path_found": {"search": "PET-MAD relaxed 10 paths, towards 1 reversed state. The one that was kept, by its r²SCAN+rVV10 top, began as the route by the layered hexagonal structure, taken by single columns. It has 17 high summits in PET-MAD, of which r²SCAN+rVV10 refined 1.", "barrier_meV_per_formula_unit": {"r²SCAN+rVV10": 55.1, "r²SCAN": 51.1, "LDA": 55.8, "HSE06": 46.3}, "r²SCAN+rVV10": {"barrier_eV_per_cell": 2.64, "barrier_over_the_lowest_uniform_one": 0.63, "columns_at_the_top": {"under a fifth of the way": 15, "on their way": 1, "over four fifths of the way": 8}}, "top": {"r²SCAN+rVV10": {"a_A": 3.284, "c_A": 5.15, "c_over_a": 1.568, "mean_u": 0.4628, "least_and_most_buckling_of_a_column_A": [-0.6, 0.61], "volume_per_cation_site_A3": 24.05, "by_element": {"Zn": {"coordination": 3.9, "bond_A": 1.965, "bader_charge_e": 1.29}, "Li": {"coordination": 3.9, "bond_A": 1.981, "bader_charge_e": 0.89}, "Y": {"coordination": 4.3, "bond_A": 2.16, "bader_charge_e": 2.16}, "O": {"coordination": 3.9, "bond_A": 1.972, "bader_charge_e": -1.31}}}, "gap_eV": {"r²SCAN+rVV10": 1.37, "HSE06": 2.7}}}, "changes": {"from": "ZnO, stress-free", "the barrier to uniform reversal by the layered hexagonal structure, in meV per formula unit": {"r²SCAN+rVV10": -20.7, "r²SCAN": -22.0, "PBEsol": -23.4, "LDA": -24.6, "HSE06": -24.7, "methods_agree_on_the_sign": "yes"}, "the barrier on the lowest free path found, in meV per formula unit": {"r²SCAN+rVV10": -11.8, "r²SCAN": -10.8, "LDA": -11.4, "HSE06": -9.4, "methods_agree_on_the_sign": "yes among these, but there is no value in PBEsol"}, "the polarisation that reverses by the layered hexagonal structure, in μC/cm²": {"r²SCAN+rVV10": -3.9, "r²SCAN": -3.8, "PBEsol": -3.5, "LDA": -3.8, "methods_agree_on_the_sign": "yes"}}, "r²SCAN+rVV10_structure_at_the_top_by_the_layered_hexagonal_structure": {"cell_A": [[10.289, 0.0, 0.0], [0.0, 11.881, 0.0], [0.0, 0.0, 8.944]], "fractional_positions": {"Zn": "0.0027 0.0001 0.9698; 0.1682 0.2466 0.9701; 0.0011 0.1664 0.2194; 0.1615 0.4140 0.2103; 0.0015 0.9997 0.4710; 0.1647 0.2435 0.4707; 0.9999 0.1660 0.7214; 0.1617 0.4131 0.7308; 0.9973 0.5005 0.9699; 0.1646 0.7543 0.9691; 0.0055 0.6665 0.2199; 0.1695 0.9201 0.2280; 0.9947 0.4996 0.4707; 0.1644 0.7571 0.4715; 0.0027 0.6656 0.7209; 0.1697 0.9204 0.7129; 0.3323 0.0021 0.9705; 0.4986 0.2476 0.9608; 0.3331 0.1654 0.2277; 0.5029 0.4065 0.2096; 0.5020 0.2437 0.4788; 0.3346 0.1651 0.7133; 0.3353 0.4979 0.9662; 0.4962 0.7571 0.9602; 0.3282 0.6702 0.2105; 0.4945 0.9253 0.2283; 0.4966 0.7605 0.4806; 0.3308 0.6697 0.7299; 0.4973 0.9242 0.7132; 0.6659 0.0000 0.9703; 0.8332 0.2475 0.9699; 0.6660 0.1650 0.2193; 0.8351 0.4105 0.2189; 0.6678 0.9996 0.4708; 0.8334 0.2476 0.4707; 0.6660 0.1665 0.7212; 0.8345 0.4140 0.7218; 0.6648 0.4937 0.9527; 0.8388 0.7539 0.9601; 0.8371 0.9224 0.2199; 0.6694 0.4934 0.4879; 0.8394 0.7530 0.4809; 0.6664 0.6667 0.7212; 0.8341 0.9203 0.7209", "Li": "0.3321 0.0033 0.4704; 0.5047 0.4096 0.7303", "Y": "0.3342 0.4967 0.4760; 0.6668 0.6666 0.2204", "O": "0.0020 0.0018 0.2197; 0.1659 0.2501 0.2193; 0.9980 0.1649 0.4720; 0.1526 0.4095 0.4688; 0.0005 0.0002 0.7223; 0.1659 0.2495 0.7227; 0.9999 0.1666 0.9700; 0.1652 0.4170 0.9729; 0.9975 0.5011 0.2192; 0.1658 0.7520 0.2201; 0.0018 0.6652 0.4726; 0.1657 0.9191 0.4709; 0.9993 0.4999 0.7227; 0.1657 0.7517 0.7218; 0.0001 0.6666 0.9693; 0.1657 0.9167 0.9713; 0.3311 0.0023 0.2122; 0.5000 0.2443 0.2196; 0.3325 0.1697 0.4712; 0.5119 0.4087 0.4655; 0.3324 0.0010 0.7302; 0.5012 0.2473 0.7215; 0.3329 0.1686 0.9710; 0.4995 0.4156 0.9765; 0.3326 0.5007 0.2179; 0.4881 0.7575 0.2204; 0.3330 0.6775 0.4715; 0.5014 0.9214 0.4721; 0.3286 0.5010 0.7230; 0.4997 0.7515 0.7215; 0.3330 0.6670 0.9699; 0.5011 0.9186 0.9705; 0.6678 0.9977 0.2199; 0.8343 0.2468 0.2205; 0.6697 0.1645 0.4694; 0.8340 0.4141 0.4709; 0.6680 0.0001 0.7223; 0.8335 0.2491 0.7214; 0.6674 0.1662 0.9724; 0.8332 0.4152 0.9709; 0.6682 0.4884 0.2202; 0.8464 0.7565 0.2223; 0.6659 0.6667 0.4731; 0.8344 0.9168 0.4720; 0.6697 0.5011 0.7217; 0.8344 0.7506 0.7196; 0.6671 0.6678 0.9679; 0.8341 0.9174 0.9701"}}, "notes_on_the_results": {"doubts": ["In PBEsol no saddle was found near the free path's top, so it has no value there."]}, "run_times": ["one route's r²SCAN+rVV10 relaxations and elastic bands in our DFT code, with starts and steps from PET-MAD (96 atoms): 564 s on 8 vCPUs (AMD EPYC 9755).", "a search for paths with PET-MAD, and its r²SCAN+rVV10 saddles in our DFT code, 2 runs (96 atoms): 2,279 to 5,881 s each on 16 vCPUs (AMD EPYC 9755).", "r²SCAN+rVV10 single points in our DFT code, with a search for lower electronic states and Bader charges (96 atoms): 1,148 s on 8 vCPUs (AMD EPYC 9755).", "the phases, bands and saddle relaxed again in r²SCAN, in our DFT code, with steps from PET-MAD (96 atoms): 447 s on 8 vCPUs (AMD EPYC 9755).", "r²SCAN single points in our DFT code, with a search for lower electronic states (96 atoms): 555 s on 8 vCPUs (AMD EPYC 9755).", "the phases, bands and saddle relaxed again in PBEsol, in our DFT code, with steps from PET-MAD (96 atoms): 712 s on 8 vCPUs (AMD EPYC 9755).", "PBEsol single points in our DFT code, with a search for lower electronic states (96 atoms): 95 s on 8 vCPUs (AMD EPYC 9755).", "the phases, bands and saddle relaxed again in LDA, in our DFT code, with steps from PET-MAD (96 atoms): 402 s on 8 vCPUs (AMD EPYC 9755).", "LDA single points in our DFT code, with a search for lower electronic states (96 atoms): 110 s on 8 vCPUs (AMD EPYC 9755).", "HSE06 single points in our DFT code, with a search for lower electronic states (96 atoms): 44 s on one H100.", "r²SCAN+rVV10 single points in our DFT code, with a search for lower electronic states and Berry phases (96 atoms): 716 s on 8 vCPUs (AMD EPYC 9755).", "r²SCAN single points in our DFT code, with a search for lower electronic states and Berry phases (96 atoms): 670 s on 8 vCPUs (AMD EPYC 9755).", "PBEsol single points in our DFT code, with a search for lower electronic states and Berry phases (96 atoms): 165 s on 8 vCPUs (AMD EPYC 9755).", "LDA single points in our DFT code, with a search for lower electronic states and Berry phases (96 atoms): 140 s on 8 vCPUs (AMD EPYC 9755)."]}